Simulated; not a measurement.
{"formula": "Ca2Zn", "space_group": "I4/mmm", "property": "relaxed structure and formation energy", "method": {"name": "r²SCAN", "program": "dft", "known_error": "On alloys and other crystals with few anions or none in our tests, it missed measured formation enthalpies by 0.05 eV per atom and volumes by 1.5% on average. Its competing phases and elements may have used one too. Put on one zero, their energies agreed within 0.13 meV per atom in nine of ten, but about one magnetic run in fifty ended in another state."}, "notes": ["A learned potential took the relaxation's first steps, and DFT finished it. No distortion of lower symmetry was looked for, except any that an order of spins or orbitals brings, so the crystal may be unstable against one.", "The hull is built from a list of measured and predicted phases of these elements, in the same method. Most of those were relaxed by a learned potential and then loosely by DFT, which in a few left the potential's cell as it was.", "The states at the Fermi level are averaged over about 0.1 eV.", "The formation energy is relative to fcc Ca and hcp Zn."], "values": {"formation_energy_eV_per_atom": -0.171, "energy_above_hull_meV_per_atom": 0, "cohesive_energy_eV_per_atom": 2.05, "band_gap_eV": 0.0, "states_at_fermi_level_per_eV_per_atom": 0.82, "unenhanced_sommerfeld_coefficient_mJ_per_K2_per_mol_of_atoms": 1.93, "density_g_per_cm3": 2.66, "volume_Å3_per_atom": 30.25, "magnetic_order": "none", "dimensions_of_bonding": 3, "is_polar": false, "nearest_neighbours_Å": {"Ca–Zn": 3.16}, "neighbours": {"Ca": "4 Zn at 3.16 Å and 9 Ca (1 at 3.55, 4 at 3.70 and 4 at 4.04 Å)", "Zn": "8 Ca at 3.16 Å [cube]"}, "shortest_distances_of_other_pairs_Å": {"Zn–Zn": 3.7}, "lowest_mixture_of_other_formulas": [{"formula": "Ca5Zn3", "space_group": "I4/mcm", "share_of_atoms": 0.889, "formation_energy_eV_per_atom": -0.191, "structure_is_from": "the Materials Project"}, {"formula": "Ca", "share_of_atoms": 0.111}], "energy_above_that_mixture_meV_per_atom": -1}, "structure": {"cell": {"a": 3.703, "c": 13.239}, "sites": [["Ca", "4e", 0, 0, 0.3661], ["Zn", "2a", 0, 0, 0]], "relaxed_in": "r²SCAN", "before_relaxation": {"source": "a calculated one from the Open Quantum Materials Database", "space_group": "I4/mmm", "cell": {"a": 3.701, "c": 13.165}, "sites": [["Ca", "4e", 0, 0, 0.364], ["Zn", "2a", 0, 0, 0]]}}, "notes_on_the_results": {"notes": ["Learned potentials relaxed some other structures of this formula and put them higher, and DFT didn't calculate them, so one may still be lower. The nearest are in space groups I4/mcm and Pnma, and are estimated to lie about 20 and 20 meV per atom higher.", "The relaxed crystal is itself among the listed phases, one built by analogy with a form of Ba₂Zn.", "No lower state came from starting with parallel spins. The first, coarse run had moments, which died in the relaxation."]}, "run_times": {"relaxation_and_ground_state": ["The learned potential PET-MAD, first guess at the structure, which DFT may not use (3 atoms): 10 s on 4 vCPUs (Intel Xeon).", "r²SCAN single point, 4 runs (3 atoms): from 6 s (400 k-points, light settings) to 11 s (400 k-points, spin-polarised, light settings) on 4 vCPUs (AMD EPYC), summing to 33 s.", "r²SCAN relaxation, 2 runs (3 atoms, 400 k-points, spin-polarised, 5 steps): 18 to 25 s each on 4 vCPUs (AMD EPYC).", "r²SCAN relaxation (3 atoms, 2,352 k-points, 5 steps): 8 s on 16 vCPUs (AMD EPYC).", "r²SCAN single point with band energies (3 atoms, 512 k-points, bands at 223 k-points): 9 s on 4 vCPUs (AMD EPYC).", "Together these used 8.5 vCPU-minutes."]}}